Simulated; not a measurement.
{"formula": "HfO2", "space_group": "P4_2/nmc", "property": "elastic stiffness", "method": {"name": "r²SCAN, from the stresses under strains of about 1% with the atoms relaxed, at 0 K", "program": "dft", "known_error": "In our tests of r²SCAN on semiconductors and insulators without moments, the bulk modulus was typically 6% from the measured one (167 crystals), and the shear modulus 4%, mostly too high (57)."}, "notes": ["The constants are the independent ones, in Voigt's notation, with x along a and y in the plane of a and b.", "The first three moduli are a polycrystal's, as Hill's means of Reuss's and Voigt's bounds, and they give the sound speeds and the Debye temperature. The hydrostatic bulk modulus is a single crystal's, in the limit of zero pressure. The minimum conductivity is Cahill's estimate of what vibrations alone would carry in the same solid fully disordered, at high temperature, and isn't the crystal's.", "An elastically stable crystal can still have unstable vibrations.", "The values leave out spin–orbit coupling.", "The remaining notes are on the crystal's structure and ground state.", "The gap in r²SCAN is typically 20 to 30% too narrow, by our tests."], "caution": "Some of these results are doubtful; see the notes after them.", "structure": {"origin_choice": 2, "cell": {"a": 3.577, "c": 5.202}, "sites": [["Hf", "2a", 0.75, 0.25, 0.75], ["O", "4d", 0.25, 0.25, 0.0539]], "relaxed_in": "r²SCAN", "starting_structure": "a calculated one from the Materials Project"}, "values": {"bulk_modulus_GPa": 201, "shear_modulus_GPa": 63.7, "young_modulus_GPa": 173, "poisson_ratio": 0.36, "elastically_stable": true, "elastic_constants_GPa": {"C11": 395, "C12": 246, "C13": 70.5, "C33": 315, "C44": 17.5, "C66": 184}, "density_g_per_cm3": 10.5, "hydrostatic_bulk_modulus_GPa": 194, "bulk_modulus_bounds_GPa": [194, 209], "shear_modulus_bounds_GPa": [35.8, 91.7], "universal_anisotropy_index": 7.9, "bulk_over_shear_modulus": 3.16, "young_moduli_along_x_y_z_GPa": [239, 239, 299], "linear_compressibilities_along_x_y_z_per_TPa": [1.27, 1.27, 2.61], "longitudinal_sound_speed_km_per_s": 5.22, "transverse_sound_speed_km_per_s": 2.46, "mean_sound_speed_km_per_s": 2.77, "debye_temperature_K": 370, "minimum_lattice_thermal_conductivity_W_per_m_K": 1.1}, "measured": ["Measured on HfO2 (P21/c): Debye temperature 484 K (polycrystal, from elastic constants, from sonic-resonance elastic moduli).", "Measured on HfO2 (phase not stated): Poisson's ratio 0.25 (bulk value).", "Measured on HfO2 (phase not stated): Poisson's ratio 0.2.", "Measured on HfO2 (P21/c): Young's modulus 283.6 GPa (powder, sonic resonance at room temperature).", "Measured on HfO2 (monoclinic, P21/c): Young's modulus 240 GPa (298 K).", "Measured on HfO2 (PbCl2 type, Pnma): bulk modulus 340 GPa.", "Measured on HfO2 (phase not stated): density 10.108 g/cm³ (X-ray diffraction).", "Measured on HfO2 (tetragonal, P42/nmc): density 10.01 g/cm³ (theoretical density).", "Measured on HfO2 (P21/c): shear modulus 109.2 GPa (powder, sonic resonance at room temperature)."], "ground_state": {"method": "r²SCAN", "program": "dft", "energy_above_hull_meV_per_atom": 48, "magnetic_order": "none"}, "notes_on_the_results": {"notes": ["The crystal is so anisotropic that its polycrystal's shear modulus, and what follows from that, is only a rough guide.", "The remaining notes are on the crystal's structure and ground state.", "The crystal lies 48 meV per atom above another structure of this formula, a measured one (COD 1528988) in space group P2_1/c."]}, "run_times": {"this_property": ["r²SCAN relaxation in a fixed cell for the elastic constants, 5 runs (6 atoms, 256 k-points): from 3 s (1 step) to 24 s (5 steps) on 4 vCPUs (AMD EPYC), summing to 75 s."]}}